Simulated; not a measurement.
{"formula": "ScZrAu", "space_group": "Pnma", "property": "electric field gradients and quadrupole couplings", "method": {"name": "r²SCAN", "program": "dft", "known_error": "These runs use's own PAW data, which differ from the ground state's."}, "notes": ["The gradients are for atoms at rest. Vzz is the tensor's principal value of largest size. A coupling is the size of eQVzz/h, for the isotope's tabulated quadrupole moment Q (Stone, IAEA, INDC(NDS)-0833, 2021).", "Spin–orbit coupling is left out, which can move the gradients at and beside Au. In our tests it moved some heavy elements' by next to nothing, and Bi's in Bi₂Se₃ by over half."], "caution": "Some of these results are doubtful; see the notes after them.", "values": {"sites": {"Sc": {"Vzz_1e21_V_per_m2": -1.89, "asymmetry": 0.15, "isotope": "45Sc", "quadrupole_coupling_size_MHz": 10.0, "highest_NQR_line_MHz": 2.15}, "Zr": {"Vzz_1e21_V_per_m2": 5.27, "asymmetry": 0.02, "isotope": "91Zr", "quadrupole_coupling_size_MHz": 22.4, "highest_NQR_line_MHz": 6.73}, "Au": {"Vzz_1e21_V_per_m2": 9.3, "asymmetry": 0.89, "Vzz_axis": "at 56° to its shortest bond (to Zr)", "isotope": "197Au", "quadrupole_coupling_size_MHz": 123, "highest_NQR_line_MHz": 69.1}}}, "structure": {"cell": {"a": 6.586, "b": 4.71, "c": 8.266}, "sites": [["Sc", "4c", 0.0114, 0.25, 0.195], ["Zr", "4c", 0.1743, 0.25, 0.5822], ["Au", "4c", 0.252, 0.25, 0.9085]], "relaxed_in": "r²SCAN", "starting_structure": "a calculated one from the Alexandria database"}, "ground_state": {"method": "r²SCAN", "program": "dft", "energy_above_hull_meV_per_atom": 57, "magnetic_order": "none"}, "notes_on_the_results": {"notes": ["By Löwdin's projections in the DFT code, Au's d orbitals hold 9.43 electrons, and dxy + dx²−y² − (dxz + dyz)/2 − dz² is −0.01, with z along the axis of Vzz. These counts move charge from anions to cations, so they compare only between sites with like neighbours, and to about 0.03 electron. A positive imbalance makes Vzz more positive, but uneven p orbitals, which aren't counted, often outweigh it.", "The gradient at Au is less sure than the known error says. Those of linear gold(I) were 11 to 38% too small, and those of square-planar gold(III) up to 1.9 mm/s off, most of all where the measured one is near zero.", "At Sc and Zr, a coarser mesh of k-points may change the gradient by up to a quarter, or by 0.04 × 10²¹ V/m² where it is small.", "Where the asymmetry is near 1, Vzz's sign and axis say little."]}, "run_times": {"this_property": ["r²SCAN single point with electric field gradients (12 atoms, 756 k-points): 60 s on 4 vCPUs (Intel Xeon).", "r²SCAN single point with electric field gradients on a coarser k-mesh as a check (12 atoms, 360 k-points): 89 s on 4 vCPUs (Intel Xeon).", "r²SCAN single point (12 atoms, 360 k-points): 19 s on 16 vCPUs (Intel Xeon).", "Together these used 15 vCPU-minutes."]}}